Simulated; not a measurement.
{"formula": "Bi4In2S9", "space_group": "P-3c1", "property": "point defect", "of": {"defect": "In on Bi's site", "site": ["Bi", "4d", "1/3", "2/3", 0.3137]}, "method": {"name": "HSE06 supercell at one k-point, with the atoms held where r²SCAN+rVV10 left them after a search in PBEsol, and corrected for its size", "program": "VASP 6.6.1, with our DFT code for the band gap and the permittivities, and pydefect 0.10.1 for the correction"}, "notes": ["Only the nearest neighbours are listed, so longer bonds may be left out.", "The remaining notes are on the crystal's structure and ground state.", "The ground state's band edges weren't searched for again with spin–orbit coupling, so its gap with that may be too wide. The ground state's two gaps alone don't show whether spin–orbit coupling has inverted the bands.", "Without spin–orbit coupling, the gap in r²SCAN+rVV10 of a compound of Pb, Bi or Po can be far wider than the real one, as it is in PbTe and Bi₂Te₃.", "With spin–orbit coupling a gap in r²SCAN+rVV10 is usually too narrow, unless the bands are inverted, so it needn't be nearer the real one than the gap without."], "caution": "Some of these results are doubtful; see the notes after them.", "structure": {"cell": {"a": 6.896, "c": 18.559}, "sites": [["Bi", "4d", "1/3", "2/3", 0.02], ["Bi", "4d", "1/3", "2/3", 0.3137], ["In", "4c", 0, 0, 0.1509], ["S", "6f", 0.2833, 0, 0.25], ["S", "12g", 0.0316, 0.348, 0.9142]], "relaxed_in": "r²SCAN+rVV10", "starting_structure": "a calculated one from the Alexandria database"}, "values": {"host_band_gap_eV": 1.26, "stable_charges": [0], "further_charges_may_be_stable": true, "transition_levels": []}, "ground_state": {"method": "r²SCAN+rVV10", "program": "our DFT code", "energy_above_hull_meV_per_atom": 69, "magnetic_order": "none"}, "notes_on_the_results": {"notes": ["Charges from 0 to −2 were calculated, in a supercell of 90 atoms whose images lie 11.9 Å apart. There, at one mean-value k-point, away from Γ, VASP relaxed nine defect structures with PBEsol, and then, with r²SCAN+rVV10, the best at each charge that the defect held. A relaxation stops, often at its first step in the second functional, once it is predicted to gain under 4 meV more in the first or 8 meV in the second, and that gain is counted. One that runs out of steps may have up to 50 meV left. The size correction (after Kumagai and Oba) uses a static permittivity of 36 to 42 by axis. Of two sites it is on the one that is lowest at a charge of −2, by 0.19 eV in PBEsol. Its other charges were started only there, and on another site its levels may differ.", "VASP then ran HSE06 on one of the defect's structures and on the perfect cell, with the atoms held. Those are the states that were stable in r²SCAN or might become so, and the hybrid hasn't tested any other charge. The valence-band top is the perfect cell's highest level, moved by r²SCAN's step from its k-point to the true top, and the gap of 1.3 eV is HSE06's by our DFT code. These values leave out spin–orbit coupling, which narrows the ground state's gap by 0.34 eV.", "The defect is neutral at every Fermi level, with no level found in the gap. No positive state was found to be stable in the gap. No negative state was found to be stable in the gap.", "Counting from the valence-band top, the study from r²SCAN+rVV10's energies, in the same gap, has no level in the gap.", "At a charge of 0, it has 6 S at 2.59 to 2.75 Å, where Bi had 6 S at 2.76 to 2.84 Å.", "No run was made at a positive charge, since the search stops where PBEsol shows no level of the defect's own for more holes, so such a state isn't ruled out."], "on_the_method": {"known_error": "This sort of defect wasn't checked systematically, but donors' levels deeper than 0.1 eV were 0.3 eV from measured ones on average, and anion vacancies' 0.5 eV."}}, "run_times": {"this_property": ["Our DFT code, r²SCAN single point (30 atoms, 36 k-points): 43 s on 4 vCPUs (Intel Xeon Platinum 8259CL).", "Our DFT code, r²SCAN single point (30 atoms, 72 k-points): 13 s on 16 vCPUs (AMD EPYC).", "Our DFT code, r²SCAN single point with band energies, 2 runs (30 atoms, 36 k-points): 11 s (bands at 4 k-points) and 26 s (bands at 48 k-points) on 16 vCPUs (AMD EPYC).", "Our DFT code, HSE06 single point (30 atoms, 36 k-points): 3.1 min on 32 vCPUs (AMD EPYC).", "Our DFT code, r²SCAN single point with band energies (30 atoms, 36 k-points, bands at 4 k-points): 18 s on 4 vCPUs (AMD EPYC 9R45).", "Our DFT code, r²SCAN DFPT Γ-point phonons, permittivity and Born charges with their ground state (30 atoms, 36 k-points, further k-points of its own for the field's response): 11 s on one H100 GPU.", "pydefect, finite-size charge corrections, 6 runs: 2 s each on 4 vCPUs, summing to 12 s.", "Its runs, timed or not, include those on the perfect crystal, and the semilocal search for the defect's structures."]}}